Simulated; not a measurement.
{"formula": "InCrSnF6", "space_group": "P3m1", "property": "relaxed structure and formation energy", "method": {"name": "r²SCAN+U+rVV10 (U = 1 eV on Cr)", "program": "dft", "known_error": "On oxides and halides with a U in our tests, it missed measured formation enthalpies by 0.03 eV per atom and volumes by 2% on average; but in 131 F-rich crystals, r²SCAN+rVV10, mostly without a U, made every volume smaller than the measured one, by 6% on average. Its competing phases and elements may have used one too. Put on one zero, their energies agreed within 0.13 meV per atom in nine of ten, but about one magnetic run in fifty ended in another state."}, "notes": ["A learned potential took the relaxation's first steps, and DFT finished it. No distortion of lower symmetry was looked for, except any that an order of spins or orbitals brings, so the crystal may be unstable against one.", "The values with spin–orbit coupling rest on a further run, with no atom moved and the spins started along c. All the others leave it out.", "The hull is built from a list of measured and predicted phases of these elements, in the same method. Most of those were relaxed by a learned potential and then loosely by DFT, which in a few left the potential's cell as it was.", "The energies of the metals with a U, and of O₂, F₂ and Cl₂, each have a shift that is fitted to measured formation enthalpies.", "In our tests on fluorides of Cr and Co, the method favoured the metal's higher valence by about 0.2 eV per metal atom, which bears on the energy above the hull.", "A label such as F1 counts that element's sites, in the structure's order.", "The formation energy is relative to fcc In, Cr's fitted energy, grey Sn and F₂'s fitted energy.", "Our list of phases has no other structure of this formula, so none was compared.", "In our tests on five chlorides and bromides, the gap in r²SCAN with a U was up to 1.5 eV too narrow. We have tested no fluoride, whose gap may be several eV too narrow.", "r²SCAN+U+rVV10 can choose the wrong magnetic order, or give one to a crystal that really has none."], "caution": "Some of these results are doubtful; see the notes after them.", "structure": {"cell": {"a": 5.739, "c": 4.878}, "sites": [["In", "1a", 0, 0, 0], ["Cr", "1b", "1/3", "2/3", 0.4353], ["Sn", "1c", "2/3", "1/3", 0.5207], ["F", "3d", 0.1749, 0.8251, 0.6472], ["F", "3d", 0.5016, 0.4984, 0.2263]], "relaxed_in": "r²SCAN+U+rVV10 (U = 1 eV on Cr)", "before_relaxation": {"source": "a calculated one from the Alexandria database", "space_group": "P3", "cell": {"a": 5.879, "c": 5.209}, "sites": [["In", "1a", 0, 0, 0], ["Cr", "1b", "1/3", "2/3", 0.4599], ["Sn", "1c", "2/3", "1/3", 0.5342], ["F", "3d", 0.0039, 0.4615, 0.2583], ["F", "3d", 0.1226, 0.7668, 0.6629]]}}, "values": {"formation_energy_eV_per_atom": -2.536, "energy_above_hull_meV_per_atom": 69, "band_gap_eV": 2.66, "gap_is_direct": true, "least_direct_gap_eV": 2.66, "density_g_per_cm3": 4.77, "volume_Å3_per_atom": 15.46, "magnetic_order": "ferromagnetic", "kind_of_order_is_decided_in_this_method": false, "net_moment_μB_per_formula_unit": 3.0, "formation_energy_with_spin_orbit_eV_per_atom": -2.53, "band_gap_with_spin_orbit_eV": 2.64, "dimensions_of_bonding": 2, "is_polar": true, "nearest_neighbours_Å": {"Cr–F": 1.88, "Sn–F": 2.18, "In–F": 2.45}, "neighbours": {"In": "3 F at 2.45 Å [distorted InF₃ trigonal pyramid]", "Cr": "6 F (3 at 1.88 and 3 at 1.96 Å) [CrF₆ octahedron, angles 86 to 95°]", "Sn": "3 F at 2.18 Å [SnF₃ trigonal pyramid]", "F1": "1 Cr at 1.88 Å and 1 In at 2.45 Å (Cr–F–In 169°)", "F2": "1 Cr at 1.96 Å and 1 Sn at 2.18 Å (Cr–F–Sn 107°)"}, "shortest_distances_of_other_pairs_Å": {"Cr–Sn": 3.34, "In–Cr": 3.94}, "lowest_mixture_of_other_formulas": [{"formula": "InCrF6", "space_group": "R-3", "share_of_atoms": 0.889, "formation_energy_eV_per_atom": -2.931, "structure_is_from": "Alexandria"}, {"formula": "Sn", "share_of_atoms": 0.111}], "energy_above_that_mixture_meV_per_atom": 69}, "notes_on_the_results": {"notes": ["The lowest orders that were compared lie within 1 meV per magnetic atom of each other, so in this method the crystal would order only below about 10 K, if at all, unless other pairs of spins couple more strongly.", "The crystal's relaxation began in space group P3 with 9 atoms in the primitive cell, and ended within 0.03 Å of the higher symmetry of space group P3m1.", "Through its 3 F, In shares corners with 3 Cr. Through its 6 F, Cr shares corners with 3 In and 3 Sn. Through its 3 F, Sn shares corners with 3 Cr.", "The strongest bonds, judged by their lengths, form layers, and the shortest contact between those is In–F at 3.07 Å.", "The magnetic order is undecided, since the lowest states are too close to rank with confidence.", "The gap depends on the order: in r²SCAN+U+rVV10 and on the same k-points, another state, with opposed spins and no net moment, has a gap that is 0.14 eV wider.", "Occupations of the d shells' natural orbitals, out of 1 for each spin, with U = 1 eV on Cr: Cr, majority 0.98 × 3, 0.25 × 2 and minority 0.20 × 2, 0.09 × 2, 0.08.", "The band gap is direct, at H. Both edges of the gap belong to the majority spin."]}, "run_times": {"relaxation_and_ground_state": ["The learned potential PET-OMat, first guess at the structure, which DFT may not use (9 atoms): 9 s on 4 vCPUs (AMD EPYC).", "r²SCAN+U+rVV10 single point, 4 runs: from 8 s (9 atoms, 4×4×4 k-mesh, light settings) to 14 s (9 atoms, 80 k-points, spin-polarised) on 4 vCPUs (AMD EPYC), summing to 44 s.", "r²SCAN+U+rVV10 single point, 2 runs (18 atoms, 32 k-points, spin-polarised, light settings): 10 s each on 16 vCPUs (AMD EPYC).", "r²SCAN+U+rVV10 relaxation, 6 runs (spin-polarised): from 10 s (9 atoms, 80 k-points, 3 steps) to 24 s (18 atoms, 36 k-points, 10 steps) on 16 vCPUs (AMD EPYC), summing to 97 s.", "r²SCAN+U+rVV10 single point with band energies, 3 runs (9 atoms, 392 k-points, spin-polarised): from 13 s (bands at 63 k-points) to 21 s (bands at 84 k-points) on 16 vCPUs (AMD EPYC), summing to 52 s.", "r²SCAN+U+rVV10 single point with band energies (9 atoms, 4×4×4 k-mesh, bands at 10 k-points, spin-polarised): 14 s on 4 vCPUs (AMD EPYC).", "r²SCAN+U+rVV10+SOC single point with band energies (9 atoms, 4×4×4 k-mesh, bands at 10 k-points): 29 s on 16 vCPUs (AMD EPYC).", "Together these used 57 vCPU-minutes."]}}